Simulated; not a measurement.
{"step": "IrCl3* → IrCl2* + Cl*", "covered_by": "Cl*, 12 in the cell, or 7.6 a nm²", "face": "IrSi(011)", "about": "Part of a network of reactions for the thermal atomic layer deposition of IrSi on itself. The slab was cut from the crystal at rev-vdW-DF2's lattice (a = 5.556, b = 3.295, c = 6.265 Å), and is 7.4 Å thick, with its lowest 50% of atoms held and Si outermost. In rev-vdW-DF2 it had the lowest surface energy, by only 1 to 3%, of 38 endings of 9 low-index faces that aren't polar, each in its smallest cell, at chemical potentials midway between those of the film's equilibria with its two neighbouring solids. In rev-vdW-DF2's tests of this slab with Cl, CO and an adatom, a finer k-mesh than the energies' moved an energy of adsorption by up to 0.03 eV (1.6%), and more held layers by 0.07 eV (4.1%), where the percentages are of those energies' mean size.", "method": "Plane-wave PAW DFT in our DFT code. rev-vdW-DF2 made the structures and vibrations, from starts that learned potentials proposed, and r²SCAN+rVV10, optB88-vdW and RPBE are single points on those structures. optB88-vdW is close kin to rev-vdW-DF2, so their agreement shows little. RPBE has no dispersion, so it binds large fragments too weakly, to the slab and to each other. A star marks what is adsorbed. Energies are electronic, with no zero-point energy unless they say so. PET-MAD ran with D3 dispersion. The slab is Ir48Si48, with its lowest 48 atoms held, in a cell of 1.57 nm² by 22.5 Å, with a dipole correction. Its k-mesh is 2×2 shifted for structures and 2×2 shifted for energies, which are extrapolated from a Gaussian smearing of 0.2 eV. Each energy had a search for lower electronic states. rev-vdW-DF2's also tested for a magnet, and the other methods have spin only where it found one. In a bond or a structure the slab's atoms are marked (s) and the layer's (l), and z is from the slab's highest atom under the layer alone. Atoms count as bonded within 1.22 times the sum of their covalent radii plus 0.1 Å, and hollows of different stacking aren't told apart. Wavenumbers are with the slab held still, so by the reduced mass the stretch of a bond to one of its atoms is too low, by up to about half where that atom is much the lighter. The layer is held still too, so the stretch of a heavy atom's bond to one of its light atoms can be several times too low. The layer's copies are spectators, and whatever the equation names is added to them. Every structure has that same count, which stay whole on the slab but are arranged anew, and its energy is taken against the layer alone, as its own search arranged it, which needn't be the lowest way. What is added can squeeze the spectators into the rest of a small cell, which can cost more than on a wide face at this coverage. Only a metal atom that is added, bare or in a complex, may bond to spectators, and not if one of its ligands is their like. Any other bond to one counts as another species, and so as another step. Whether such a layer would form, or last at a process's temperature, isn't tested here. Each reactant and product is at its lowest found, in a cell of its own with the whole layer. But IrCl3* was sought by landing the free molecule, so a lower form may lie behind a barrier. A path may pass through such a form, and the values still count from the given one.", "the_layer_alone_in_rev-vdW-DF2": {"copies_by_their_bonds": {"Cl to 1 Si": 8, "Cl to 2 Ir": 4}}, "search": "The learned potential PET-MAD began 18 scans and 40 guesses with the bonds half made, tried tops in 80 further arrangements of the spectators, and refined the lowest. DFT tried 3 of its lowest paths, and a lower one may exist. Moves between sites, of the spectators too, are taken to be faster than the step.", "known_errors": ["Against 15 barriers of small molecules on Ru, Rh, Ir and NiAl, derived from measurements (three are those of functionals that match molecular beams, one of them RPBE), the mean absolute error was 0.41 eV (46% of the mean size) in rev-vdW-DF2, 0.50 (55%) in r²SCAN+rVV10, 0.35 (39%) in optB88-vdW and 0.16 (18%) in RPBE. On average rev-vdW-DF2 put the 7 from the gas 0.56 eV (77%) too low, the 5 splittings on the surface 0.29 eV (31%) too low and the 3 recombinations 0.28 eV (22%) too high. In rev-vdW-DF2, 29 differences between them of over 0.2 eV (0.87 on average) were 58% off, and 86% had the right sign. So rev-vdW-DF2 missed our pass mark (0.2 eV and 25%, with differences under 50% off and 85% right in sign). RPBE met it. Trends between faces are barely tested. No measured case had a halogen, a precursor or a large ligand, or was on Mo or a silicide.", "In all 26 whole reactions that were checked against tabulated enthalpies (of metal halides, carbonyls and RuO₄), all four methods put the way from the gaseous precursor to the film too far uphill, by a mean 1.6 to 1.9 eV a molecule (47% to 57% of the mean size). Their spread doesn't show this error, and how it's shared among the steps is unknown.", "That check is of clean faces. Among spectators only two values were checked, water's binding among O on Ru and CO's barrier to burning among O on Rh (with 0.44 of a layer, against the measured 0.5), and the mean absolute error was 0.18 eV (20% of the mean size) in rev-vdW-DF2, 0.33 (37%) in r²SCAN+rVV10, 0.18 (21%) in optB88-vdW and 0.27 (30%) in RPBE. These are too few for a pass.", "A lower arrangement may exist. A fragment that is no step's reactant has seldom had such a start.", "Of 161 random states and tops on covered faces, a search twice as long from another seed found one lower by over 0.1 eV for 29 (18%), by 1.12 eV at most, and only a higher one for 25. It found one for 1 of the 2 that had none.", "In 14 random cases with no spin in the narrower cells, VASP's r²SCAN+rVV10 gave the saddles' heights over their two ends within 0.008 eV of this program's on average (1.0% of their mean size), and 0.04 eV at worst."], "outcome": "On the lowest proposed path DFT found no saddle, and its start relaxed straight to the products. The top is no stationary point: DFT relaxed it with its reacting coordinates held where PET-MAD's path was highest, and with springs on any other bond within the adsorbate that was about to part.", "entrance": {"about": "A rough estimate of what it costs to get through the layer. PET-MAD pressed the molecule through the layer onto the slab and lifted it off in several ways, and DFT relaxed only the highest point of the lowest one or two, with the height of its centre held and springs that keep its bonds from stretching far, which can raise it. A point whose layer then moved by over 0.8 Å is passed over, so the easiest way in may be lower. It lay 2.3 Å from the slab. That is no saddle, it includes any rearranging of the layer, and the factor has no entropy. In rev-vdW-DF2 it takes 2.9 eV/Å to hold it there, so it's on a steep slope, and the top lies elsewhere. The layer moved by up to 0.3 Å in that relaxation, so a point further in may lie higher.", "above_the_free_molecule_eV": {"r²SCAN+rVV10": 2.61, "optB88-vdW": 0.97, "RPBE": 2.88, "signs": "agree"}, "°C": [200, 300, 400], "log10_Boltzmann_factor": {"rev-vdW-DF2": [-16.7, -13.7, -11.7], "r²SCAN+rVV10": [-27.8, -23.0, -19.6], "optB88-vdW": [-10.3, -8.5, -7.2], "RPBE": [-30.6, -25.3, -21.5], "range": [20.3, 16.8, 14.3], "range_without_RPBE": [17.5, 14.5, 12.4]}}, "in_rev-vdW-DF2": {"apart": {"IrCl3*": "Ir to 2 Ir and 2 Si; Cl to 1 Ir (×2)", "Cl*": "Cl to 1 Si"}, "along_the_path": {"top": {"eV_against_the_top_on_the_structures_mesh": 0.0, "parting_Ir1–Cl4_Å": 2.73, "bonded": "Ir to 4 Ir and 2 Si; Cl to 1 Ir; Cl to 1 Si"}, "after": {"eV_against_the_top_on_the_structures_mesh": -0.26, "parting_Ir1–Cl4_Å": 3.37, "bonded": "Ir to 4 Ir and 2 Si; Cl to 1 Ir; Cl to 1 Si"}}, "at_the_top": {"bonds_to_the_slab_Å": {"Ir1–Si(s)": [2.3, 2.48], "Ir1–Ir(s)": [2.68, 2.75, 2.78, 2.88], "Cl2–Ir(s)": [2.67], "Cl4–Si(s)": [2.11]}, "own_bonds_Å": {"Ir1–Cl2": 2.33, "Ir1–Cl3": 2.32, "Ir1–Cl4": 2.73}, "bader_charge_e": -1.46, "bader_charges_e": {"Ir1": -0.17, "Cl2": -0.33, "Cl3": -0.38, "Cl4": -0.59}, "work_function_eV": {"the_layer_alone": 5.96, "with_it": 6.05}, "wavenumbers_cm-1": "62 71 90 110 118 127 139 147 161 312 319 339", "to_the_nearest_spectators_Å": ["Cl2–Cl(l) 3.12", "Cl3–Cl(l) 3.16", "Cl2–Cl(l) 3.40"], "structure_Å": "Ir1 0.00 0.00 0.61; Cl2 0.07 1.92 1.93; Cl3 -1.38 -1.07 2.13; Cl4 1.93 -1.11 2.18; Si(s) -0.09 0.12 -1.86; Ir(s) 1.93 1.24 -1.12; Ir(s) -2.32 -0.15 -0.91; Ir(s) -0.36 -2.19 -0.89; Ir(s) -0.62 2.38 -0.62; Si(s) 1.93 -1.13 0.07; Cl(l) -0.81 4.91 2.15; Cl(l) -4.53 -1.31 2.16; Cl(l) -3.31 2.36 2.09"}}, "notes": ["On the clean face's lowest proposed path DFT found no saddle, as it only falls towards the products, so there is no top to compare.", "Where a top lies below the reactants or the products, the barrier is only the rise to the higher of those."], "doubts": ["Some of these results are doubtful; see the notes after them."], "notes_on_the_results": {"doubts": ["In rev-vdW-DF2 1 of 6 starts of IrCl3* didn't stay as they were. The lowest of those became IrCl* + 2 Cl*, 0.51 eV below the given state, which may be short-lived.", "IrCl3* on the clean face is 0.27 eV higher in rev-vdW-DF2 in the lowest pose found with no bond past the usual limit.", "In rev-vdW-DF2 2 of 6 starts of IrCl3* on the clean face didn't stay as they were. The lowest of those became IrCl* + 2 Cl*, 1.14 eV below the given state, which may be short-lived.", "On PET-MAD 63 of 112 starts of IrCl3* on the clean face broke up, so it may split as it lands. Its state is only the lowest that stayed whole."]}, "run_times": ["a search for a fragment's layers with the learned potential PET-MAD (120 atoms): 4,595 s on 16 vCPUs (AMD EPYC).", "anneals by molecular dynamics, and relaxations with a learned potential, and not DFT (108 atoms): 112 s on one shared H100.", "relaxations with a learned potential, and not DFT (108 atoms): 1 s on one shared H100.", "rev-vdW-DF2 relaxation of a slab in our DFT code, 5 runs (108 atoms): 105 to 174 s each on 16 vCPUs (AMD EPYC).", "rev-vdW-DF2 single point on a slab in our DFT code, with a search for lower electronic states, 3 runs (108 to 112 atoms): 50 to 317 s each on 16 vCPUs (AMD EPYC, Intel Xeon).", "a search for a fragment's poses with the learned potential PET-MAD (100 atoms): 922 s on 16 vCPUs (AMD EPYC).", "a search for a step's saddles with the learned potential PET-MAD, 2 runs (100 to 112 atoms): 641 to 1,484 s each on 16 vCPUs (AMD EPYC, Intel Xeon).", "a search for a fragment's poses among spectators with the learned potential PET-MAD (112 atoms): 1,074 s on 16 vCPUs (Intel Xeon).", "rev-vdW-DF2 search for a saddle and its ends in our DFT code, with the learned potential PET-MAD choosing the steps (112 atoms): 1,184 s on 16 vCPUs (AMD EPYC).", "r²SCAN+rVV10 single point on a slab in our DFT code, with a search for lower electronic states, 2 runs (108 to 112 atoms): 191 to 220 s each on 16 vCPUs (Intel Xeon).", "optB88-vdW single point on a slab in our DFT code, with a search for lower electronic states, 2 runs (108 to 112 atoms): 34 to 63 s each on 16 vCPUs (AMD EPYC).", "RPBE single point on a slab in our DFT code, with a search for lower electronic states, 2 runs (108 to 112 atoms): 39 to 68 s each on 16 vCPUs (AMD EPYC, Intel Xeon).", "rev-vdW-DF2 force constants of an adsorbate by finite differences in our DFT code (112 atoms): 404 s on 16 vCPUs (AMD EPYC)."]}